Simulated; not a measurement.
{"formula": "Rb2TlNpSe4", "space_group": "P2/m", "property": "band gap", "method": {"name": "HSE06, without phonons or spin–orbit coupling", "program": "dft", "known_error": "In our tests HSE06 left no gap in two magnets that are measured to have one of about 1 eV or more."}, "notes": ["The calculation keeps the crystal's symmetry, so it could miss a gap that needs orbitals or charges to order, or atoms to pair.", "The remaining notes are on the crystal's structure and ground state.", "A partly filled 5f shell has several states in r²SCAN, and a calculation can end in one that is up to 0.1 eV per atom above the lowest, with another gap and another ranking of the magnetic orders.", "The ground state's moments on neptunium are the spins alone, without the orbital moments that spin–orbit coupling brings. The real moments on neptunium, and their order, may be quite different, or they may vanish.", "r²SCAN puts the filled 5f levels of neptunium too high and the empty ones too low, which can close a gap.", "r²SCAN+rVV10 can give a metal moments that are too large, or that the real one lacks, and can choose the wrong order."], "structure": {"cell": {"a": 7.609, "b": 4.227, "c": 8.208, "beta": 107.58}, "sites": [["Rb", "1a", 0, 0, 0], ["Rb", "1e", 0.5, 0.5, 0], ["Tl", "1f", 0, 0.5, 0.5], ["Np", "1g", 0.5, 0, 0.5], ["Se", "2m", 0.2396, 0, 0.6942], ["Se", "2n", 0.278, 0.5, 0.2985]], "relaxed_in": "r²SCAN+rVV10", "starting_structure": "a calculated one from the Alexandria database"}, "values": {"band_gap_eV": 0.0}, "ground_state": {"method": "r²SCAN+rVV10", "program": "dft", "energy_above_hull_meV_per_atom": 54, "band_gap_eV": 0.0, "band_gap_with_spin_orbit_eV": 0.0, "magnetic_order": "antiferromagnetic"}, "notes_on_the_results": {"notes": ["The remaining notes are on the crystal's structure and ground state.", "Spin–orbit coupling takes the ground state's density of states at the Fermi level from 0.24 to 0.30 per eV per atom."]}, "run_times": {"this_property": ["HSE06 single point with band energies, 4 runs (16 atoms, 30 k-points, bands at 14 k-points, spin-polarised): 20 to 23 min each on 32 vCPUs (Intel Xeon), summing to 83 min.", "PBEsol+U single point, 3 runs (16 atoms, 6 k-points, spin-polarised): 19 to 44 s each on 4 vCPUs (Intel Xeon), summing to 94 s.", "PBEsol+U search for the lowest filling of the orbitals (16 atoms, 6 k-points, spin-polarised, light settings): 2.9 min on 4 vCPUs (Intel Xeon).", "Together these used 45 vCPU-hours."]}}